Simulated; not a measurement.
{"formula": "Mg7In12Ga", "space_group": "R-3", "property": "relaxed structure and formation energy", "method": {"name": "r²SCAN", "program": "dft", "known_error": "On alloys and other crystals with few anions or none in our tests, it missed measured formation enthalpies by 0.05 eV per atom and volumes by 1.5% on average. Its competing phases and elements may have used any of our builds. Put on one zero, their energies agreed within 0.13 meV per atom in nine of ten, but about one magnetic run in fifty ended in another state."}, "notes": ["The hull is built from a list of measured and predicted phases of these elements, in the same method. Most of those were relaxed by a learned potential and then loosely by DFT, which in a few left the potential's cell as it was.", "The states at the Fermi level are averaged over about 0.1 eV.", "A label such as Mg1 counts that element's sites, in the structure's order.", "The formation energy is relative to hcp Mg, tetragonal In and α-Ga.", "Our list of phases has no other structure of this formula, so none was compared."], "values": {"formation_energy_eV_per_atom": -0.057, "energy_above_hull_meV_per_atom": 57, "cohesive_energy_eV_per_atom": 2.24, "band_gap_eV": 0.0, "states_at_fermi_level_per_eV_per_atom": 0.42, "unenhanced_sommerfeld_coefficient_mJ_per_K2_per_mol_of_atoms": 0.99, "density_g_per_cm3": 5.63, "volume_Å3_per_atom": 23.86, "magnetic_order": "none", "dimensions_of_bonding": 3, "is_polar": false, "nearest_neighbours_Å": {"Mg–In": 2.94, "Mg–Ga": 2.96}, "neighbours": {"Mg1": "12 In (6 at 3.12 and 6 at 3.35 Å) [distorted icosahedron]", "Mg2": "7 In at 2.94 to 3.23 Å, 1 Ga at 2.96 Å and 3 Mg (1 at 3.18 and 2 at 3.19 Å)", "In1": "4 Mg at 2.94 to 3.20 Å and 7 In at 3.10 to 3.53 Å", "In2": "5 Mg at 3.05 to 3.35 Å, 5 In at 3.10 to 3.53 Å and 1 Ga at 3.36 Å", "Ga": "6 Mg at 2.96 Å and 6 In at 3.36 Å [distorted icosahedron]"}, "lowest_mixture_of_other_formulas": [{"formula": "Mg2In5", "space_group": "P4/mbm", "share_of_atoms": 0.45, "formation_energy_eV_per_atom": -0.096, "structure_is_by_analogy": true}, {"formula": "Mg3In4", "space_group": "Cmmm", "share_of_atoms": 0.4, "formation_energy_eV_per_atom": -0.123, "structure_is_by_analogy": true}, {"formula": "MgInGa", "space_group": "F-43m", "share_of_atoms": 0.15, "formation_energy_eV_per_atom": -0.144, "structure_is_from": "Alexandria"}], "energy_above_that_mixture_meV_per_atom": 57}, "structure": {"cell": {"a": 13.308, "c": 9.335}, "sites": [["Mg", "3a", 0, 0, 0], ["Mg", "18f", 0.0602, 0.2398, 0.4254], ["In", "18f", 0.0426, 0.2451, 0.0839], ["In", "18f", 0.0411, 0.198, 0.7511], ["Ga", "3b", 0, 0, 0.5]], "relaxed_in": "r²SCAN", "before_relaxation": {"source": "a calculated one from the Alexandria database", "space_group": "R-3", "cell": {"a": 13.411, "c": 9.492}, "sites": [["Mg", "3a", 0, 0, 0], ["Mg", "18f", 0.0639, 0.2448, 0.4289], ["In", "18f", 0.0385, 0.2457, 0.0787], ["In", "18f", 0.039, 0.1891, 0.7478], ["Ga", "3b", 0, 0, 0.5]]}}, "notes_on_the_results": {"notes": ["DFT reaches this structure both by itself and after a learned potential has taken the relaxation's first steps. No distortion of lower symmetry was looked for, except any that an order of spins or orbitals brings, so the crystal may be unstable against one.", "No moments survive from a start with parallel spins."]}, "run_times": {"relaxation_and_ground_state": ["The learned potential PET-MAD, first guess at the structure, which DFT may not use (20 atoms): 19 s on 4 vCPUs (AMD EPYC).", "r²SCAN single point, 2 runs (20 atoms, 3×3×3 k-mesh, spin-polarised): 36 to 37 s each on 4 vCPUs (Intel Xeon).", "r²SCAN single point, 3 runs (20 atoms): from 6 s (80 k-points, spin-polarised, light settings) to 20 s (6×6×6 k-mesh) on 16 vCPUs, summing to 40 s.", "r²SCAN relaxation, 2 runs (20 atoms): 11 s (28 k-points, 4 steps) and 27 s (100 k-points, 7 steps) on 16 vCPUs (Intel Xeon).", "r²SCAN single point with band energies (20 atoms, 5×5×5 k-mesh, bands at 97 k-points): 18 s on 16 vCPUs (AMD EPYC).", "Together these used 32 vCPU-minutes."]}}